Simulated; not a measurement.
{"formula": "Sc2NiSi3", "space_group": "Fmmm", "property": "optical response and colour of a metal", "method": {"name": "r²SCAN", "program": "dft", "known_error": "In our tests on 21 metals, its reflectance near 633 nm missed the measured one by 4 percentage points in the median, but by 19 to 28 in copper, TiN and AuAl₂, and in an earlier test by 38 in VN."}, "notes": ["The spectrum is that of independent particles, without local fields or spin–orbit coupling. The free electrons' damping isn't calculated, but taken as 0.1 eV. The transitions between bands are smeared by 0.1 eV, and their lifetimes, which would smooth peaks and dips, are left out.", "A reflectance is a flat surface's at normal incidence, and the colour is that of its mirror reflection in daylight. They and ε are means over polarisations. The film is free-standing and has that mean ε, and the sunlight is AM1.5G. The sphere is far smaller than the wavelength, and a value for a range is a mean over photon energy.", "The lowest plasmon is taken as the first energy at which ε₁ rises through zero with an ε₂ under 2, or under 5 if that zero is sharp. The strongest peak of energy loss can lie far higher. Over 8 eV ε₁ often grazes zero, so the plasmon can be many eV wide, and another zero could have counted. Its energy hasn't been tested against measurement."], "values": {"unscreened_plasma_energy_of_free_electrons_eV": 3.47, "least_unscreened_plasma_energy_over_polarisations_eV": 3.24, "polarisation_of_plasmon_and_onset": "along b", "lowest_plasmon_eV": 17.09, "interband_onset_eV": null, "reflectance_percent": {"450 nm": 46, "550 nm": 48, "633 nm": 52, "650 nm": 53}, "permittivity_at_633_nm": {"ε1": 3.0, "ε2": 20}, "interband_ε2": {"0.5 eV": 37, "0.75 eV": 26, "1 eV": 16, "1.25 eV": 17, "1.5 eV": 19, "2 eV": 19, "3 eV": 14, "5 eV": 11}, "colour_CIELAB": {"L*": 75, "a*": 1, "b*": 3, "C*": 3}, "sunlight_absorbed_by_an_opaque_piece_percent": 49, "daylight_through_a_10_nm_film_percent": 25, "width_of_hyperbolic_range_eV": 0.0, "absorption_of_a_small_sphere_in_water_um2_per_um3": {"400 to 700 nm": 13, "700 to 1350 nm": 5.4}, "mean_interband_ε2_from_800_to_2500_nm": 21}, "structure": {"cell": {"a": 7.496, "b": 7.73, "c": 13.438}, "sites": [["Sc", "8f", 0.25, 0.25, 0.25], ["Sc", "8g", 0.2451, 0, 0], ["Ni", "8i", 0, 0, 0.3328], ["Si", "8i", 0, 0, 0.1711], ["Si", "16m", 0, 0.2413, 0.4144]], "relaxed_in": "r²SCAN", "starting_structure": "a calculated one from the Alexandria database"}, "ground_state": {"method": "r²SCAN", "program": "dft", "energy_above_hull_meV_per_atom": 31, "magnetic_order": "none"}, "notes_on_the_results": {"notes": ["The free electrons' plasma energy is 3.47 eV (3.4 along a, 3.7 along b and 3.2 along c). The plasmon is given for light polarised along b, where the crystal conducts best. That polarisation's ε₁ first rises through zero at 0.90 eV, but with an ε₂ of 21 that is too damped to count as a plasmon. The lowest zero that is sharp, or has little loss, is the plasmon at 17.09 eV.", "Up to 8 eV, the mean ε₂ of the transitions between bands has a local peak of 24 at 1.7 eV. For light polarised along b, the ε₂ of the transitions between bands is already over 1 at 0.3 eV, the lowest energy that is looked at, so no onset is given. A clear window, in which it stays under 1 just above the plasmon, is looked for only where the plasmon lies under 5 eV.", "At 633 nm, by axis, ε is 8.6 + 16i along a, 0.19 + 24i along b and 0.04 + 19i along c. Depending on the polarisation, it reflects 45% along a, 56% along b and 53% along c, a contrast of 11 points.", "The absorption of a small sphere of it in water has no strong, clear peak between 0.5 and 5 eV, but rises to 44 μm² per μm³ by 5 eV. The sphere's plasmon needs ε₁ near −3.5 and a small ε₂.", "From 3.98 eV to 5.14 eV, ε₁ is negative for one polarisation and positive for another, and that is the widest of several such stretches. But to count as hyperbolic it has to be larger in size than ε₂ in both, and no such range is 0.05 eV wide. Within that stretch it comes nearest at 4.52 eV, where ε is 1.5 + 10i along a, −1.7 + 12i along b and −1.4 + 13i along c."]}, "run_times": {"this_property": ["r²SCAN single point with independent-particle optics (12 atoms, 288 k-points, 89 empty bands): 34 min on 4 vCPUs (AMD EPYC)."]}}